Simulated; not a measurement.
{"formula": "CaNbVO6", "space_group": "P-31c", "property": "orbital make-up of the electronic states", "method": {"name": "r²SCAN, with Löwdin's projections of the states", "program": "our DFT code", "known_error": "In our tests on 61 crystals, our DFT code and VASP agreed within 0.05 eV on a centre and 1 point on a share nine times in ten, but another choice of orbitals often changes a share by 10 to 60% of itself, and typically moves a centre by 0.1 eV, or by 0.3 for an early metal's d and 0.7 for a metal's p."}, "notes": ["Our DFT code projects the states on free atoms' orbitals, made orthogonal by Löwdin's method, and our own script averages over energy, so counts and shares are approximate.", "A shell's centre is the mean energy of the middle 80% of its filled states, over all its element's atoms, and its marks are the means around their 10% and 90% points. Its count includes its share of the bonds, so a formally empty shell has one too.", "What a shell has below the lowest energy that is counted, as in the 2s bands of N, O and F, is left out, so its count can be short.", "Energies are from the valence-band top, and states are counted down to −12 eV. A shell may have gaps between its marks, so its centre is a mean and needn't be a level. Weight in a distant band can pull a mark far out, and the centre too.", "The shares of the highest filled and the lowest empty state are means over any states that are degenerate with them. Those within 0.3 eV can differ, since a flatter band nearby can outweigh that state.", "The rest of the states lies in shells that aren't named, such as most elements' outer s, or in no orbital, as between the atoms. Most metals' empty p shells aren't projected on, so their neighbours' counts and shares take in part of that weight.", "The empty d shell of Ca is projected on for the shares, and not for the counts.", "The d shell of Ca is wide enough to take in part of the neighbours' states, so its weight in the filled states can be too high.", "The remaining notes are on the crystal's structure and ground state.", "In our tests on thirteen oxides of pentavalent V, the gap in r²SCAN was from 13% narrower than the measured one to 30% wider, and more often wider."], "structure": {"cell": {"a": 5.1, "c": 9.973}, "sites": [["Ca", "2b", 0, 0, 0], ["Nb", "2c", "1/3", "2/3", 0.25], ["V", "2d", "2/3", "1/3", 0.25], ["O", "12i", 0.0154, 0.3804, 0.644]], "relaxed_in": "r²SCAN", "starting_structure": "a calculated one from the Alexandria database"}, "values": {"filled_shells": {"Nb 4d": {"electrons_per_atom": 2.5, "centre_eV": -3.51, "lower_mark_eV": -4.4, "upper_mark_eV": -1.4}, "V 3d": {"electrons_per_atom": 2.8, "centre_eV": -3.46, "lower_mark_eV": -4.3, "upper_mark_eV": -1.7}, "O 2p": {"electrons_per_atom": 4.9, "centre_eV": -1.99, "lower_mark_eV": -4.1, "upper_mark_eV": -0.3}}, "shares_within_0.3_eV_of_the_valence_band_top_percent": {"O 2p": 96, "Ca 3d": 1, "V 3d": 1, "Nb 4d": 1, "the rest": 2}, "shares_within_0.3_eV_of_the_conduction_band_bottom_percent": {"V 3d": 73, "O 2p": 19, "Nb 4d": 5, "Ca 3d": 1, "the rest": 2}, "shares_of_the_highest_filled_state_percent": {"O 2p": 98, "the rest": 1}, "shares_of_the_lowest_empty_state_percent": {"V 3d": 79, "O 2p": 10, "Nb 4d": 9, "the rest": 2}}, "ground_state": {"method": "r²SCAN", "program": "our DFT code", "energy_above_hull_meV_per_atom": 85, "magnetic_order": "none"}, "run_times": {"this_property": ["Our DFT code, r²SCAN single point with density of states, 2 runs (18 atoms, 108 k-points, 1,014-point k-mesh for the density of states): 19 to 21 s each on 16 vCPUs (AMD EPYC).", "Of these, the runs added for the analysis of the shells (methods run: r²SCAN) used 5.6 vCPU-minutes.", "Of these, the runs added for the analysis of the band edges (methods run: r²SCAN) used 5.1 vCPU-minutes.", "A calculation may also rest on runs that weren't added for it."]}}